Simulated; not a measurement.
{"formula": "Ba2Ru7O18", "space_group": "P-1", "property": "surface energy and band edges", "of": {"face": "(0 1 0)", "terminations": ["RuO2, with O at 0.56 Å beneath it as cut", "O, with RuO at 0.25 Å and O at 0.56 Å beneath it as cut"]}, "method": {"name": "r²SCAN on a slab", "program": "dft", "known_error": "Magnets with a gap are untested, and on ten faces of other crystals ionisation energies were on average 0.8 eV too low in r²SCAN and 0.4 eV off in HSE06, and up to 1.7 and 1.1 too low."}, "notes": ["The slab was started in the crystal's magnetic order, and no other was tried at the face.", "The moments are sizes, for each element's outermost atoms, however deep those lie. Each is within a sphere whose radius is about 0.4 of its atom's shortest bond, so a change in that bond at the face changes the value by that alone.", "The cut breaks 9.9 Ru–O (1.91 to 2.06 Å) and 7.9 Ba–O (2.80 to 2.86 Å) bonds per nm², for the two new faces together.", "The slab's two sides differ, so its energy and stress are their means, and any pair of numbers is in the order of the terminations.", "The slab's atoms weren't shaken in DFT, so any distortion that orders the orbitals at the face may have been missed. In our tests with a U on six faces whose ions have a choice of orbitals, shaking lowered two surface energies, by 12 and 23%.", "The slab is bare and stoichiometric. A learned potential (PET-OMat) chose its cut and starting positions, from which r²SCAN relaxed it, with its middle held. A reconstruction may have been missed.", "The remaining notes are on the crystal's structure and ground state.", "A non-collinear magnetic order, of which none was calculated, may be lower.", "r²SCAN can choose the wrong magnetic order, or give one to a crystal that really has none."], "caution": "Some of these results are doubtful; see the notes after them.", "values": {"mean_surface_energy_J_per_m2": 1.06, "ionisation_energy_eV": [5.79, 5.37], "electron_affinity_eV": [5.59, 5.17], "mean_tensile_surface_stress_averaged_over_directions_N_per_m": 0.2, "outer_atoms_move_out_from_slab_middle_A": [{"O": {"least": 0.04, "greatest": 1.25}, "Ru": -0.11}, {"O": -0.13}], "moment_within_spheres_of_topmost_atoms_μB": [{"Ru": 0.25}, {"Ru": 0.85}], "their_moment_within_spheres_in_the_crystal_μB": [{"Ru": 0.81}, {"Ru": 0.79}]}, "structure": {"cell": {"a": 6.775, "b": 7.16, "c": 7.507, "alpha": 93.48, "beta": 94.39, "gamma": 115.28}, "sites": [["Ba", "2i", 0.3193, 0.691, 0.1255], ["Ru", "1a", 0, 0, 0], ["Ru", "2i", 0.176, 0.3841, 0.6998], ["Ru", "2i", 0.1973, 0.8772, 0.6823], ["Ru", "2i", 0.3917, 0.2775, 0.3822], ["O", "2i", 0.0849, 0.2675, 0.9146], ["O", "2i", 0.0868, 0.7688, 0.4459], ["O", "2i", 0.1, 0.1297, 0.2529], ["O", "2i", 0.0999, 0.6011, 0.7702], ["O", "2i", 0.2727, 0.9943, 0.9276], ["O", "2i", 0.2902, 0.1738, 0.612], ["O", "2i", 0.3169, 0.512, 0.4854], ["O", "2i", 0.4801, 0.5605, 0.81], ["O", "2i", 0.4927, 0.9129, 0.6673]], "relaxed_in": "r²SCAN", "starting_structure": "a calculated one from the Materials Project", "slab": {"atoms": 162, "thickness_A": 19.3, "surface_cell": {"a": 9.72, "b": 10.49, "gamma": 95.9}}}, "ground_state": {"method": "r²SCAN", "program": "dft", "energy_above_hull_meV_per_atom": 0, "magnetic_order": "antiferromagnetic"}, "notes_on_the_results": {"notes": ["Relaxing moves O atoms by up to 1.7 Å, so the values are of a face that has rearranged, and may no longer end as it was cut.", "A calculation of the band edges in HSE06 failed.", "Another cut of this face gives 1.04 J/m².", "The remaining notes are on the crystal's structure and ground state.", "Against the structure on which the magnetic orders were first compared, the lowest one's relaxation shifts atoms by up to 0.07 Å.", "Without a U, the gap in r²SCAN of a compound with moments on an open d shell can be several times too narrow.", "The ground state leaves out spin–orbit coupling, which is strong on Ru, and can change or remove the moments, and with them the order and any gap."]}, "run_times": {"this_property": ["The learned potential PET-OMat, first guess at the structure, which DFT may not use (54 atoms): 10 s on 4 vCPUs (Intel Xeon).", "The learned potential PET-OMat, screening and relaxations of candidate slabs, 6 runs: from 8 s (at most 96 atoms) to 12 min (at most 200 atoms, 13 faces) on 16 vCPUs, summing to 20 min.", "r²SCAN single point, 7 runs (spin-polarised): from 3.9 min (54 atoms, 280 k-points) to 16 h (270 atoms, 20 k-points, cell with vacuum) on 32 vCPUs, summing to 18 h.", "r²SCAN single point, 9 runs (spin-polarised): from 86 s (54 atoms, 54 k-points) to 1.7 h (162 atoms, 9 k-points, cell with vacuum) on 16 vCPUs, summing to 3.2 h.", "r²SCAN relaxation in a fixed cell, with its SCF unconverged, 2 runs (108 atoms, spin-polarised, cell with vacuum): 43 min (8 k-points) and 46 min (9 k-points) on 16 vCPUs (AMD EPYC).", "r²SCAN relaxation in a fixed cell, 8 runs (spin-polarised, cell with vacuum): from 63 min (162 atoms, 4 k-points, 8 steps) to 6.8 h (270 atoms, 12 k-points, 5 steps) on 32 vCPUs, summing to 24 h.", "r²SCAN relaxation in a fixed cell (108 atoms, 9 k-points, spin-polarised, cell with vacuum, 8 steps): 68 min on 16 vCPUs (AMD EPYC).", "r²SCAN single point with band energies, 3 runs (162 atoms, spin-polarised, cell with vacuum): from 54 min to 90 min (both of those: 9 k-points, bands at 14 k-points) on 32 vCPUs (AMD EPYC), summing to 3.4 h.", "r²SCAN single point with band energies, 2 runs (54 atoms, bands at 1 k-point, spin-polarised): 56 s (36 k-points) and 57 s (12 k-points) on 16 vCPUs.", "HSE06 single point with band energies (54 atoms, 12 k-points, bands at 5 k-points, spin-polarised): 20 min on 32 vCPUs (Intel Xeon).", "HSE06 single point, with its SCF unconverged, 4 runs (108 atoms, spin-polarised, cell with vacuum): from 34 min (4 k-points) to 50 min (6 k-points) on 32 vCPUs, summing to 2.9 h.", "HSE06 single point, 2 runs (108 atoms, spin-polarised, cell with vacuum): 4.7 h (4 k-points) and 6.4 h (6 k-points) on 32 vCPUs (AMD EPYC).", "Together these used 2012 vCPU-hours.", "These runs were for 4 cuts of its faces together."]}}